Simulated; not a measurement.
{"formula": "SrPd8P2", "space_group": "C2/m", "property": "electric field gradients and quadrupole couplings", "method": {"name": "r²SCAN", "program": "dft", "known_error": "In our tests on 74 crystals, 83 quadrupole couplings of various elements lay typically 10% from the measured ones, and within 25% four times in five, though small ones can be far off."}, "notes": ["The gradients are for atoms at rest. Vzz is the tensor's principal value of largest size. A coupling is the size of eQVzz/h, for the isotope's tabulated quadrupole moment Q (Stone, IAEA, INDC(NDS)-0833, 2021). A site's number counts its element's sites in the structure's order."], "caution": "Some of these results are doubtful; see the notes after them.", "values": {"sites": {"Sr": {"Vzz_1e21_V_per_m2": -2.55, "asymmetry": 0.01, "Vzz_axis": "at 62° to its shortest bond (to Pd)", "isotope": "87Sr", "quadrupole_coupling_size_MHz": 18.8, "highest_NQR_line_MHz": 3.13}, "Pd1": {"Vzz_1e21_V_per_m2": null}, "Pd2": {"Vzz_1e21_V_per_m2": null}, "Pd3": {"Vzz_1e21_V_per_m2": null}, "Pd4": {"Vzz_1e21_V_per_m2": null}, "P": {"Vzz_1e21_V_per_m2": 2.74, "asymmetry": 0.93}}}, "structure": {"cell": {"a": 11.812, "b": 4.079, "c": 9.373, "beta": 127.58}, "sites": [["Sr", "2a", 0, 0, 0], ["Pd", "4i", 0.0309, 0, 0.3771], ["Pd", "4i", 0.2532, 0, 0.9032], ["Pd", "4i", 0.3232, 0, 0.6514], ["Pd", "4i", 0.3391, 0, 0.3592], ["P", "4i", 0.4336, 0, 0.21]], "relaxed_in": "r²SCAN", "starting_structure": "a guess, made by putting other elements into another crystal's structure, and relaxing or resizing it with learned potentials"}, "ground_state": {"method": "r²SCAN", "program": "dft", "energy_above_hull_meV_per_atom": 2, "magnetic_order": "none"}, "notes_on_the_results": {"notes": ["In 10²¹ V/m², Vzz comes out as −3.0 (asymmetry 0.12) at Pd1, −3.81 (asymmetry 0.92) at Pd2, +4.09 (asymmetry 0.50) at Pd3 and +5.22 (asymmetry 0.56) at Pd4. That isn't given as a value, since it's what is left of large parts that cancel, on which our codes have disagreed.", "At P, a coarser mesh of k-points may change the gradient by up to a quarter, or by 0.04 × 10²¹ V/m² where it is small.", "Where the asymmetry is near 1, Vzz's sign and axis say little."]}, "run_times": {"this_property": ["r²SCAN single point with electric field gradients, 2 runs (11 atoms): 15 s (540 k-points) and 29 s (1,120 k-points) on 16 vCPUs (AMD EPYC)."]}}